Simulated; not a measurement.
{"formula": "Ta2FePdSn2", "space_group": "I-42d", "property": "orbital make-up of the electronic states", "method": {"name": "r²SCAN, with Löwdin's projections of the states", "program": "our DFT code", "known_error": "In our tests on 61 crystals, our DFT code and VASP agreed within 0.05 eV on a centre and 1 point on a share nine times in ten, but another choice of orbitals often changes a share by 10 to 60% of itself, and typically moves a centre by 0.1 eV, or by 0.3 for an early metal's d and 0.7 for a metal's p."}, "notes": ["Our DFT code projects the states on free atoms' orbitals, made orthogonal by Löwdin's method, and our own script averages over energy, so counts and shares are approximate.", "A shell's centre is the mean energy of the middle 80% of its filled states, over all its element's atoms, and its marks are the means around their 10% and 90% points. Its count includes its share of the bonds, so a formally empty shell has one too.", "Energies are from the valence-band top, and states are counted down to −12 eV, or −17 for Ta 5d, Sn 5s and Sn 5p. A shell may have gaps between its marks, so its centre is a mean and needn't be a level. Weight in a distant band can pull a mark far out, and the centre too.", "The shares of the highest filled and the lowest empty state are means over any states that are degenerate with them. Those within 0.3 eV can differ, since a flatter band nearby can outweigh that state.", "The rest of the states lies in shells that aren't named, such as most elements' outer s, or in no orbital, as between the atoms. Most metals' empty p shells aren't projected on, so their neighbours' counts and shares take in part of that weight.", "These states are calculated without spin–orbit coupling, which would split Sn 5p and Ta 5d.", "The remaining notes are on the crystal's structure and ground state.", "r²SCAN puts the magnetic metals Cr, Fe and Co too low in energy beside many of their compounds, so one that has been made can seem unstable, most of all where that element is among its competing phases.", "In an intermetallic compound, boride, carbide or silicide of a transition metal, the gap in r²SCAN can be too wide as well as too narrow."], "values": {"filled_shells": {"Ta 5d": {"electrons_per_atom": 3.9, "centre_eV": -2.1, "lower_mark_eV": -5.5, "upper_mark_eV": -0.5}, "Fe 3d": {"electrons_per_atom": 7.0, "centre_eV": -1.4, "lower_mark_eV": -2.8, "upper_mark_eV": -0.4}, "Pd 4d": {"electrons_per_atom": 9.1, "centre_eV": -4.44, "lower_mark_eV": -5.5, "upper_mark_eV": -2.8}, "Sn 5s": {"electrons_per_atom": 1.3, "centre_eV": -7.99, "lower_mark_eV": -9.3, "upper_mark_eV": -3.7}, "Sn 5p": {"electrons_per_atom": 3.0, "centre_eV": -3.01, "lower_mark_eV": -5.4, "upper_mark_eV": -0.8}}, "shares_within_0.3_eV_of_the_valence_band_top_percent": {"Fe 3d": 52, "Ta 5d": 27, "Sn 5p": 12, "Pd 4d": 2, "Sn 5s": 1, "the rest": 7}, "shares_within_0.3_eV_of_the_conduction_band_bottom_percent": {"Ta 5d": 56, "Fe 3d": 17, "Sn 5p": 12, "Pd 4d": 12, "the rest": 3}, "shares_of_the_highest_filled_state_percent": {"Fe 3d": 63, "Ta 5d": 17, "Sn 5p": 9, "Pd 4d": 2, "Sn 5s": 1, "the rest": 8}, "shares_of_the_lowest_empty_state_percent": {"Ta 5d": 55, "Fe 3d": 16, "Pd 4d": 15, "Sn 5p": 11, "the rest": 2}}, "structure": {"cell": {"a": 6.09, "c": 12.065}, "sites": [["Ta", "8d", 0.2307, 0.25, 0.125], ["Fe", "4a", 0, 0, 0], ["Pd", "4b", 0, 0, 0.5], ["Sn", "8d", 0.7572, 0.25, 0.125]], "relaxed_in": "r²SCAN", "starting_structure": "a calculated one from the Open Quantum Materials Database"}, "ground_state": {"method": "r²SCAN", "program": "our DFT code", "energy_above_hull_meV_per_atom": 71, "magnetic_order": "none"}, "run_times": {"this_property": ["Our DFT code, r²SCAN single point with density of states (12 atoms, 6×6×6 k-mesh, 10×10×10 k-mesh for the density of states): 32 s on 16 vCPUs (AMD EPYC)."]}}